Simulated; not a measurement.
{"formula": "MnPaSe3", "space_group": "Cmcm", "property": "band gap", "method": {"name": "HSE06, without phonons or spin–orbit coupling", "program": "dft", "known_error": "We have no test on such magnets, and in our tests on four magnetic dioxides of actinides HSE06 missed the measured gap by 0.3 eV on average."}, "notes": ["HSE06 can hold up moments and open a false gap in a compound that is really a metal, as many with one d electron or a mixed valence are.", "HSE06 with spin–orbit coupling isn't set up here for magnets.", "Spin–orbit coupling, which is left out, splits a partly filled f shell, and may change this gap markedly.", "Coordinates of k are in the reciprocal axes of the conventional cell.", "The remaining notes are on the crystal's structure and ground state.", "Few compounds of Pa have been made, so a missing competing phase is likelier than usual.", "A partly filled 5f shell has several states in r²SCAN, and a calculation can end in one that is up to 0.1 eV per atom above the lowest, with another gap and another ranking of the magnetic orders.", "r²SCAN puts the filled 5f levels of protactinium too high and the empty ones too low, so the real gap may be much wider than r²SCAN's.", "The ground state's two gaps alone don't show whether spin–orbit coupling has inverted the bands.", "r²SCAN can choose the wrong magnetic order, or give one to a crystal that really has none."], "caution": "Some of these results are doubtful; see the notes after them.", "structure": {"cell": {"a": 3.906, "b": 12.758, "c": 9.297}, "sites": [["Mn", "4a", 0, 0, 0], ["Pa", "4c", 0, 0.2496, 0.25], ["Se", "4c", 0, 0.9156, 0.25], ["Se", "8f", 0, 0.3558, 0.5594]], "relaxed_in": "r²SCAN", "starting_structure": "a calculated one, made by putting other elements into a structure from the Materials Project or the Crystallography Open Database and relaxing it with the learned potential PET-OMat"}, "values": {"band_gap_eV": 1.05, "gap_type": "indirect", "valence_top_at": "Γ", "conduction_bottom_at": "zone-boundary point k = (0, 1, 0.5)", "least_direct_gap_eV": 1.25, "least_direct_gap_at": "zone-boundary point k = (0, 1, 0.5)", "band_gap_with_spin_orbit_eV": null}, "ground_state": {"method": "r²SCAN", "program": "dft", "energy_above_hull_meV_per_atom": 0, "band_gap_eV": 0.22, "band_gap_with_spin_orbit_eV": 0.1, "magnetic_order": "antiferromagnetic"}, "notes_on_the_results": {"notes": ["HSE06's state is the lower of two that were found with the d or f orbitals filled differently, by 9 meV per atom.", "The remaining notes are on the crystal's structure and ground state.", "The ground state's moments on protactinium are the spins alone, without the orbital moments that spin–orbit coupling brings. The real moments on protactinium, and their order, may be quite different, or they may vanish.", "In its magnetic order, a distortion shifts atoms by up to 0.01 Å, which is averaged out in the structure that is given."]}, "run_times": {"this_property": ["HSE06 single point with band energies, 2 runs (10 atoms, 48 k-points, bands at 1 k-point, spin-polarised): 5.9 to 20 min each on 16 vCPUs (AMD EPYC).", "PBEsol+U single point, 2 runs (10 atoms, 12 k-points, spin-polarised): 14 to 15 s each on 4 vCPUs (AMD EPYC).", "PBEsol+U search for the lowest filling of the orbitals (10 atoms, 12 k-points, spin-polarised, light settings): 3.1 min on 4 vCPUs (AMD EPYC).", "Together these used 7.2 vCPU-hours."]}}